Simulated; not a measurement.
{"formula": "CsPoF6", "space_group": "R-3m", "property": "Bader charges", "method": {"name": "r²SCAN, with Bader's analysis of the density", "program": "our DFT code", "known_error": "In our tests on over 100 crystals, our DFT code's and VASP's mean charges of an element differed by 0.01 e in the median, and by about 0.3 e at most, in perchlorates, where our DFT code's match a calculation with all the electrons."}, "notes": ["A Bader charge is not an oxidation state: in a salt it's usually smaller, and in an alloy it also counts how the atoms share the space.", "Our own script averages the atoms' charges, and gives any maximum of the density on a bond between two like atoms of a non-metal or metalloid to those atoms.", "The values leave out spin–orbit coupling.", "The remaining notes are on the crystal's structure and ground state.", "Nearly all the compounds of Po from which the hull is built are copies of like elements' compounds, so a missing competing phase is likelier than usual.", "Without spin–orbit coupling, the gap in r²SCAN of a compound of Pb, Bi or Po can be far wider than the real one, as it is in PbTe and Bi₂Te₃.", "r²SCAN can choose the wrong magnetic order, or give one to a crystal that really has none."], "caution": "The crystal's structure or ground state is in some doubt; see the notes after the results.", "structure": {"cell": {"a": 8.229, "c": 8.28}, "sites": [["Cs", "3a", 0, 0, 0], ["Po", "3b", 0, 0, 0.5], ["F", "18h", 0.1154, 0.8846, 0.6482]], "relaxed_in": "r²SCAN", "starting_structure": "a guess, made by putting other elements into another crystal's structure, with its cell estimated from like compounds, by learned potentials and a fit to DFT's volumes"}, "values": {"mean_charges_e": {"Cs": 0.96, "Po": 3.05, "F": -0.67}, "mean_basin_volumes_Å3": {"Cs": 35.9, "Po": 13.2, "F": 18.6}}, "ground_state": {"method": "r²SCAN", "program": "our DFT code", "energy_above_hull_meV_per_atom": 0, "magnetic_order": "ferromagnetic", "kind_of_order_is_decided_in_this_method": false}, "notes_on_the_results": {"notes": ["The remaining notes are on the crystal's structure and ground state.", "The magnetic order is undecided, since a rougher run with opposed spins, which are slight within the atomic spheres, ended near or below parallel spins and wasn't followed up."]}, "run_times": {"this_property": ["Our DFT code, r²SCAN single point with Bader charges (8 atoms, 250 k-points, spin-polarised): 37 s on 4 vCPUs (Intel Xeon)."]}}